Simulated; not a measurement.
{"formula": "Cs4NdAc3S8", "space_group": "R-3m", "property": "effective masses", "method": {"name": "r²SCAN+rVV10 without spin–orbit coupling or phonons, as the bare bands' conductivity masses, averaged over each edge's carriers at 300 K", "program": "Our DFT code and BoltzTraP2 26.3.1", "known_error": "We have no test with 4f electrons in the core, and in our tests against HSE06 with spin–orbit coupling, r²SCAN's mean masses were 8% off for the electrons of 12 semiconductors and 13% off for the holes of nine, which were mostly too light."}, "notes": ["A carrier's mass is the harmonic mean over directions.", "The distance to the next band is the least at one k-point, among the states within 0.1 eV of the edge.", "Spin–orbit coupling on its heavy atoms can change the masses markedly.", "Real 4f levels, which are left out, can lie within the gap, and then take the place of a band edge.", "Spin–orbit coupling splits a degenerate valence top, and can make the holes' density-of-states mass lighter.", "The calculated cell is nearly 4 copies of a smaller one. That folds the bands, so the next band can be the same one, brought from another wavevector.", "The remaining notes are on the crystal's structure and ground state.", "Nd is calculated as trivalent, with its 4f electrons held in the core, so their moment and levels are left out. Its PAW file is pslibrary's, regenerated with an added f projector that was set by agreement with VASP.", "The gap in r²SCAN+rVV10 is usually too narrow, but the 4f levels that are left out, above all Pr's and Tb's, can really lie inside a wide gap, and make the real one narrower still.", "The ground state's values with spin–orbit coupling are our DFT code's without it, plus the changes that VASP finds in r²SCAN, since our DFT code can't add it with our PAW files that hold 4f electrons in the core."], "structure": {"cell": {"a": 8.787, "c": 24.176}, "sites": [["Cs", "3a", 0, 0, 0], ["Cs", "9e", 0.5, 0, 0], ["Nd", "3b", 0, 0, 0.5], ["Ac", "9d", 0.5, 0, 0.5], ["S", "6c", 0, 0, 0.2321], ["S", "18h", 0.1614, 0.8386, 0.5639]], "relaxed_in": "r²SCAN+rVV10", "starting_structure": "a calculated one from the Alexandria database"}, "values": {"electron_mass_mₑ": 0.61, "electron_masses_by_direction_mₑ": {"in the ab plane": 0.58, "along c": 0.65}, "electron_density_of_states_mass_mₑ": 0.85, "effective_density_of_conduction_states_at_300_K_per_cm3": 2e+19, "distance_to_the_next_conduction_band_eV": 0.02, "hole_mass_mₑ": 1.9, "hole_masses_by_direction_mₑ": {"in the ab plane": 1.8, "along c": 2.4}, "hole_density_of_states_mass_mₑ": 6.2, "effective_density_of_valence_states_at_300_K_per_cm3": 3.9e+20, "distance_to_the_next_valence_band_eV": 0.0}, "ground_state": {"method": "r²SCAN+rVV10", "program": "our DFT code", "energy_above_hull_meV_per_atom": 8, "magnetic_order_without_4f_moments": "none"}, "notes_on_the_results": {"notes": ["Two bands meet at the valence top, to within 5 meV."]}, "run_times": {"this_property": ["Our DFT code, r²SCAN+rVV10 single point with band energies, 6 runs (16 atoms, 25 k-points): from 19 s (bands at 17 k-points) to 93 s (bands at 320 k-points) on 16 vCPUs, summing to 4.4 min.", "BoltzTraP2, band interpolation and Boltzmann transport (16 atoms, 12 bands, 432 irreducible k-points): 12 s on 4 vCPUs (AMD EPYC).", "Together these used 71 vCPU-minutes."]}}